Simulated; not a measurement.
{"formula": "CeB6", "space_group": "Pm-3m", "property": "the elastic constants, and the bulk, shear and Young's moduli", "method": {"name": "small strains, starting from the crystal as relaxed in PBEsol", "program": "our DFT code", "run_in": "PBEsol", "as_run": ["Our DFT code strained the relaxed crystal, in PBEsol."], "in_general": "The cell is strained slightly along each independent direction, its atoms are relaxed, and the elastic constants are read from the stresses, in the ground state's own method and magnetic order. The moduli are Hill's means for a dense polycrystal at 0 K. They say how a perfect crystal gives at first, and nothing of when it yields or breaks. Our DFT code, VASP or ABINIT gives the forces and stresses, and our own scripts fit the constants to them. Outside our DFT code they also relax the atoms, and they correct VASP's stress for its cutoff."}, "notes": ["Our DFT code strained the relaxed crystal, in PBEsol."], "caution": "Some of these results are doubtful; see the notes after them.", "values": {"bulk_modulus_in_GPa": 179, "shear_modulus_in_GPa": 121, "Young's_modulus_in_GPa": 297}, "structure": {"cell": {"a": 4.09}, "sites": [["Ce", "1a", 0, 0, 0], ["B", "6f", 0.1984, 0.5, 0.5]], "relaxed_in": "PBEsol", "starting_structure": "a measured one from the Crystallography Open Database"}, "notes_on_the_results": {"notes": ["Elastic constants in GPa (atoms relaxed under strains of about 2%): C₁₁ = 503, C₁₂ = 16.8, C₄₄ = 73.3.", "A polycrystal, by Hill's mean: bulk modulus 179 GPa, shear modulus 121 GPa, Young's modulus 297 GPa, Poisson's ratio 0.22. The crystal is so anisotropic that the mean is only a rough guide, since Reuss's and Voigt's bounds put the shear modulus between 102 and 141 GPa."]}, "run_times": {"this_calculation": ["Our DFT code, PBEsol relaxation in a fixed cell for the elastic constants, 3 runs (7 atoms, 17×17×17 k-mesh, spin-polarised): from 9 s (3 steps) to 1.8 min (5 steps) on 16 vCPUs, summing to 2.7 min."]}}